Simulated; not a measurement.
{"formula": "Na2Ba2UO2S4", "space_group": "P-1", "property": "electronic permittivity and Born charges", "method": {"name": "HSE06 perturbation theory, with the ions held, on the structure from r²SCAN", "program": "dft", "known_error": "In our tests of HSE06 on 19 crystals without moments, the electronic permittivity was typically 2% from the measured one, and at worst 35% too low, but no tested crystal had Pa or a heavier actinide."}, "notes": ["The indices and the reflectance, at normal incidence, hold well below the gap and above the vibrations, and the polarisability is by Clausius and Mossotti's relation. A single permittivity is a mean over directions, and the single index and the reflectance follow from the mean electronic permittivity. The principal indices are listed lowest first, and the birefringence is their spread.", "Tensors have x along a and y in the plane of a and b, and a Born tensor is that of the atom at its site's listed position, with a row for each direction of the field. An element's sites are numbered in the structure's order.", "The structure's stability wasn't tested in HSE06.", "The values leave out spin–orbit coupling.", "The remaining notes are on the crystal's structure and ground state.", "The gap in r²SCAN is typically 20 to 30% too narrow, by our tests."], "caution": "Some of these results are doubtful; see the notes after them.", "structure": {"cell": {"a": 6.394, "b": 6.744, "c": 6.793, "alpha": 81.21, "beta": 67.13, "gamma": 72.77}, "sites": [["Na", "2i", 0.1291, 0.4063, 0.2104], ["Ba", "2i", 0.4187, 0.8095, 0.3247], ["U", "1a", 0, 0, 0], ["O", "2i", 0.2353, 0.0845, 0.0445], ["S", "2i", 0.1016, 0.1988, 0.6177], ["S", "2i", 0.319, 0.6576, 0.8196]], "relaxed_in": "r²SCAN", "starting_structure": "a measured one from the Crystallography Open Database"}, "values": {"electronic_permittivity": 4.41, "refractive_index": 2.1, "principal_refractive_indices": [1.966, 2.105, 2.222], "birefringence": 0.256, "reflectance_below_the_gap": 0.126, "electronic_polarisability_Å3_per_formula_unit": 32.7, "electronic_permittivity_tensor": [[4.02, -0.32, -0.18], [-0.32, 4.56, 0.2], [-0.18, 0.2, 4.65]], "born_charges_e": [{"site": "Na", "mean": 1.2, "tensor": [[1.14, 0.12, 0.09], [0.05, 1.33, -0.19], [0.04, -0.2, 1.13]]}, {"site": "Ba", "mean": 2.75, "tensor": [[3.05, -0.26, -0.14], [-0.09, 2.45, 0.26], [-0.03, 0.28, 2.74]]}, {"site": "U", "mean": 4.69, "tensor": [[4.57, -0.12, -0.11], [-0.3, 4.58, 0.41], [-0.14, 0.43, 4.93]]}, {"site": "O", "mean": -1.84, "tensor": [[-3.09, -0.52, -0.28], [-0.48, -1.13, 0.06], [-0.3, 0.03, -1.3]]}, {"site": "S1", "mean": -2.18, "tensor": [[-1.91, 0.09, 0.1], [0.12, -1.74, 0.42], [0.04, 0.52, -2.88]]}, {"site": "S2", "mean": -2.28, "tensor": [[-1.48, 0.63, 0.28], [0.55, -3.2, -0.76], [0.32, -0.85, -2.15]]}]}, "ground_state": {"method": "r²SCAN", "program": "dft", "energy_above_hull_meV_per_atom": 0, "magnetic_order": "none"}, "notes_on_the_results": {"notes": ["Where the gap without exact exchange is narrow or closed, as it is here, HSE06's electronic permittivity can be far off."]}, "run_times": {"this_property": ["HSE06 single point (11 atoms, 36 k-points): 1.8 min on 16 vCPUs (AMD EPYC).", "HSE06 DFPT permittivity and Born charges with their ground state (11 atoms, 36 k-points, 4×4×4 k-mesh for the field's response in a reduced basis, 6×6×6 k-mesh for the sum of the electric susceptibility, 2×2×2 k-mesh for the exact exchange in that response): 25 min on 32 vCPUs (AMD EPYC).", "Together these used 14 vCPU-hours."]}}